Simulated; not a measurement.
{"material": "amorphous Zn₅₅In₄₅ oxide", "family": "amorphous oxide semiconductors", "design": {"base": "Zn", "second": "In", "second_percent": 45, "third": null, "third_percent": 0, "fourth": null, "fourth_percent": 0}, "nominal_atomic_percent": {"In": 20.22, "O": 55.06, "Zn": 24.72}, "method": "One cell of this glass, which learned potentials quenched from the melt and DFT then relaxed. One cell's values scatter about the glass's. Springs kept the hot anions from pairing. So fast a quench leaves more disorder than a real glass has, and the composition may really crystallise or unmix. VASP then calculated the cells in r²SCAN+rVV10 at one k-point, without spin. A cell counts as relaxed if no force is over 0.15 eV/Å. A learned potential proposes how the ions follow a strain or a field, and directions in which it slides are pinned. That can leave one cell's modulus a fifth too high. The moduli are Voigt's averages, an upper bound. Neighbours are counted within 1.32 times the cation's usual distance to its three nearest anions, and their means are over the cations. The mean bond length averages each kind of bond's median. The formation energy is from the elements' crystals and molecules, whose runs had their own cutoff and k-meshes, with no correction. The electrons' responses are plain r²SCAN's. The spectrum is of independent electrons on a finer mesh, with the empty bands raised by HSE06's shift. Tauc's line is fitted where α is 30,000 to 200,000 per cm, and no gap is given where it ends well below the cells' lowest transitions. The index is at 633 nm, from ε∞ in a finite field, with that spectrum's dispersion.", "check_against_measurements": {"summary": "Against measurements on dense films and bulk glasses of oxides and oxynitrides, this method's mean error, and its root-mean-square error in a change, were: density 1% low and 5% (45 cases); Young's modulus 18% low and 21% (29 cases); index 1% high and 3% (34 cases); dielectric constant κ 3% low and 37% (76 cases); Tauc gap 13% low and 23% (31 cases, and 1 with no value). Over amorphous materials of all sorts, they were 1% high and 2% for 50 bond lengths, and 1% high and 13% for 53 coordination numbers. No formation energy or thermal conductivity was compared.", "properties": {"density": {"bar": "met", "least_change_taken_as_resolved": "12%"}, "Young's modulus": {"bar": "missed, with an error in a change of 21% (23% among films), against a bar of 11% and 64% for predicting no change", "least_change_taken_as_resolved": "26%"}, "refractive index": {"bar": "missed, with an error in a change of 4.1% among films, against a bar of 3.5% and 19% for predicting no change", "least_change_taken_as_resolved": "7%"}, "dielectric constant κ": {"bar": "missed, with an error in a change of 37% (45% among films), against a bar of 15% and 90% for predicting no change", "least_change_taken_as_resolved": "57%"}, "mean bond length": {"bar": "missed, with an error in a change of 2.7% among films, against a bar of 2% and 22% for predicting no change", "least_change_taken_as_resolved": "4%"}, "mean coordination number": {"bar": "missed, with an error in a change of 13% (15% among films), against a bar of 10% and 69% for predicting no change", "least_change_taken_as_resolved": "17%"}}}, "atoms_in_the_cell": {"In": 20, "O": 54, "Zn": 24}, "density_g_per_cm3": 6.14, "youngs_modulus_gpa": 96.502, "mean_coordination": 4.773, "mean_bond_length_angstrom": 2.076, "formation_energy_ev_per_atom": -1.634, "bulk_modulus_gpa": 95.51, "shear_modulus_gpa": 36.235, "failures": [], "structure_from_the_learned_potential": {"cubic_cell_side_angstrom": 10.919, "positions_angstrom": {"In": [[7.033, 6.843, 6.653], [2.725, 10.524, 3.764], [0.798, 2.989, 9.817], [2.117, 7.235, 5.463], [8.455, 6.462, 1.469], [6.765, 9.362, 8.703], [4.05, 3.276, 9.317], [5.923, 9.059, 1.291], [6.222, 0.917, 3.518], [1.51, 2.595, 4.856], [6.169, 6.459, 10.275], [9.473, 2.899, 2.122], [3.047, 7.727, 2.251], [0.592, 8.649, 0.716], [7.142, 3.815, 4.661], [3.65, 0.606, 0.839], [4.332, 5.1, 5.114], [9.821, 2.897, 7.133], [10.207, 5.204, 4.557], [6.453, 3.163, 1.091]], "O": [[4.775, 10.248, 10.314], [8.384, 2.869, 0.194], [0.661, 6.653, 4.101], [0.601, 6.865, 7.004], [5.701, 2.314, 10.217], [0.023, 9.502, 7.116], [3.665, 6.736, 3.949], [0.357, 3.572, 3.438], [0.309, 2.798, 0.879], [8.414, 6.028, 10.248], [3.946, 2.112, 7.611], [1.201, 0.56, 5.117], [6.463, 1.942, 5.41], [9.259, 0.978, 6.33], [4.71, 7.278, 0.937], [1.431, 9.076, 2.848], [7.102, 10.424, 2.326], [10.637, 8.658, 9.78], [6.602, 5.218, 1.019], [2.174, 4.448, 9.265], [4.533, 0.267, 4.677], [2.66, 7.442, 9.224], [9.178, 4.982, 2.655], [2.419, 1.358, 2.57], [6.984, 7.529, 2.574], [5.701, 7.429, 8.339], [3.49, 3.168, 4.692], [6.154, 5.06, 6.127], [8.063, 0.089, 8.809], [10.411, 4.247, 8.73], [6.241, 8.318, 5.417], [5.043, 1.811, 1.98], [9.359, 9.439, 4.288], [5.735, 10.604, 7.357], [3.099, 5.767, 6.635], [2.746, 1.794, 10.233], [7.143, 8.407, 10.58], [2.667, 10.231, 8.335], [4.594, 5.269, 9.643], [7.959, 2.891, 8.166], [3.14, 4.425, 1.393], [9.689, 8.283, 1.746], [0.654, 3.812, 6.261], [4.038, 9.737, 2.137], [1.494, 10.535, 0.391], [8.334, 8.082, 7.804], [8.987, 3.852, 5.442], [0.124, 1.362, 8.647], [8.802, 6.839, 5.301], [7.53, 2.561, 2.908], [10.038, 0.805, 2.7], [5.491, 4.469, 3.44], [2.922, 9.168, 5.548], [1.689, 6.896, 0.929]], "Zn": [[1.166, 5.096, 7.667], [9.057, 7.69, 9.569], [2.829, 5.761, 10.712], [9.822, 10.816, 7.993], [3.59, 8.95, 9.677], [0.751, 0.957, 1.652], [1.434, 4.047, 1.952], [1.486, 0.296, 9.493], [8.976, 10.098, 2.364], [7.351, 1.166, 7.008], [8.692, 4.183, 9.624], [7.733, 8.265, 4.224], [10.116, 0.278, 4.76], [4.321, 0.445, 8.501], [10.7, 8.24, 3.56], [7.496, 1.714, 9.683], [4.547, 1.877, 5.864], [1.716, 10.328, 6.645], [9.871, 7.998, 6.466], [5.545, 6.132, 2.441], [3.895, 3.215, 2.718], [4.916, 9.587, 5.819], [4.0, 6.438, 8.158], [0.992, 8.144, 8.432]]}}, "structure_relaxed_by_dft": {"cubic_cell_side_angstrom": 10.855, "positions_angstrom": {"In": [[6.963, 6.868, 6.627], [2.686, 10.438, 3.763], [0.841, 2.972, 9.76], [2.099, 7.201, 5.404], [8.324, 6.407, 1.5], [6.787, 9.373, 8.757], [4.061, 3.238, 9.267], [5.864, 8.976, 1.3], [6.164, 0.933, 3.506], [1.44, 2.571, 4.625], [6.159, 6.409, 10.162], [9.447, 2.941, 2.111], [2.977, 7.64, 2.209], [0.559, 8.569, 0.761], [7.17, 3.896, 4.47], [3.635, 0.538, 0.83], [4.315, 5.031, 5.03], [9.814, 2.796, 7.096], [10.141, 5.176, 4.659], [6.406, 3.108, 1.062]], "O": [[4.855, 10.133, 10.264], [8.367, 2.871, 0.2], [0.657, 6.581, 4.044], [0.587, 6.79, 6.922], [5.693, 2.202, 10.122], [0.058, 9.439, 7.119], [3.642, 6.68, 3.887], [0.355, 3.755, 3.327], [0.358, 2.953, 0.88], [8.403, 5.961, 10.21], [3.912, 2.093, 7.566], [1.168, 0.557, 5.102], [6.358, 2.074, 5.303], [9.134, 0.885, 6.376], [4.568, 7.224, 0.827], [1.394, 8.979, 2.836], [7.038, 10.3, 2.397], [10.636, 8.564, 9.746], [6.512, 5.165, 0.964], [2.216, 4.416, 9.179], [4.482, 0.281, 4.668], [2.644, 7.333, 9.231], [8.878, 4.947, 2.827], [2.39, 1.372, 2.618], [6.817, 7.441, 2.575], [5.562, 7.56, 8.322], [3.409, 3.165, 4.616], [6.15, 5.1, 6.004], [8.244, 10.759, 9.236], [10.379, 4.192, 8.637], [6.2, 8.35, 5.417], [4.987, 1.76, 1.936], [9.279, 9.391, 4.271], [5.884, 10.674, 7.365], [3.075, 5.716, 6.543], [2.761, 1.757, 10.193], [7.136, 8.279, 10.591], [2.785, 10.147, 8.285], [4.691, 5.195, 9.428], [7.934, 2.78, 8.142], [3.154, 4.47, 1.351], [9.576, 8.222, 1.756], [0.656, 3.745, 6.146], [3.981, 9.65, 2.13], [1.486, 10.465, 0.418], [8.275, 8.036, 7.812], [8.932, 3.737, 5.431], [0.201, 1.333, 8.569], [8.739, 6.821, 5.286], [7.507, 2.483, 2.832], [10.022, 0.852, 2.689], [5.432, 4.382, 3.346], [2.91, 9.114, 5.537], [1.506, 6.645, 1.036]], "Zn": [[1.207, 5.01, 7.559], [9.014, 7.662, 9.587], [2.875, 5.749, 10.61], [9.759, 10.701, 8.06], [3.719, 8.812, 9.516], [0.772, 1.081, 1.577], [1.318, 4.615, 1.868], [1.54, 0.232, 9.429], [8.934, 10.11, 2.341], [7.231, 1.326, 6.882], [8.676, 4.143, 9.558], [7.63, 8.261, 4.155], [10.037, 0.251, 4.796], [4.41, 0.491, 8.515], [10.572, 8.153, 3.569], [7.544, 1.608, 9.681], [4.46, 1.932, 5.798], [1.733, 10.314, 6.648], [9.799, 7.983, 6.449], [5.368, 6.026, 2.341], [3.739, 3.138, 2.613], [4.904, 9.619, 5.867], [3.974, 6.382, 8.05], [1.007, 8.03, 8.377]]}}, "run_times": ["melt and quench on the learned potential PET-MAD-S 1.6 (with VASP's single points, to correct its pressure), 6 runs (98 to 100 atoms): 1,792 to 4,966 s each on 16 vCPUs (AMD EPYC, Intel Xeon).", "r²SCAN+rVV10 relaxation in VASP, 6 runs (98 to 100 atoms): 762 to 4,712 s each on 16 vCPUs (AMD EPYC, Intel Xeon).", "r²SCAN response to a field in VASP, 4 runs (98 to 100 atoms): 1,683 to 4,246 s each on 16 vCPUs (AMD EPYC, Intel Xeon).", "r²SCAN+rVV10 force constants in VASP, 4 runs (98 to 100 atoms): 1,662 to 2,217 s each on 16 vCPUs (AMD EPYC, Intel Xeon).", "r²SCAN+rVV10 elastic constants in VASP, 6 runs (98 to 100 atoms): 2,352 to 3,422 s each on 16 vCPUs (AMD EPYC, Intel Xeon).", "HSE06 levels in VASP, 4 runs (98 to 100 atoms): 264 to 642 s each on 16 vCPUs (AMD EPYC, Intel Xeon).", "r²SCAN optical spectrum in VASP, 4 runs (98 to 100 atoms): 1,152 to 3,078 s each on 16 vCPUs (AMD EPYC, Intel Xeon)."]}